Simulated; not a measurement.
{"formula": "Zn(IO3)(OH)", "space_group": "Cc", "property": "dielectric response", "method": {"name": "r²SCAN perturbation theory for the field, and r²SCAN+rVV10 finite displacements for the vibrations, at 0 K", "program": "dft"}, "notes": ["Harmonic stretches of bonds to H lie several per cent above the real ones.", "Any group that turns in the real crystal, and would add to the static permittivity, is held here in one orientation.", "The indices and the reflectance, at normal incidence, hold well below the gap and above the vibrations, and the polarisability is by Clausius and Mossotti's relation. A single permittivity is a mean over directions, and the single index and the reflectance follow from the mean electronic permittivity. The principal indices are listed lowest first, and the birefringence is their spread.", "Tensors have x along a and y in the plane of a and b, and a Born tensor is that of the atom at its site's listed position, with a row for each direction of the field. An element's sites are numbered in the structure's order.", "The listed frequencies are harmonic, at Γ and transverse, with each degenerate set given once. Stability away from Γ wasn't calculated.", "The static permittivity is for a cell that keeps its shape, so it leaves out any part from a piezoelectric strain.", "The values leave out spin–orbit coupling.", "The remaining notes are on the crystal's structure and ground state.", "The gap in r²SCAN+rVV10 is typically 20 to 30% too narrow, by our tests."], "caution": "Some of these results are doubtful; see the notes after them.", "values": {"static_permittivity": 8.38, "electronic_permittivity": 3.34, "ionic_permittivity": 5.04, "refractive_index": 1.83, "principal_refractive_indices": [1.781, 1.827, 1.872], "birefringence": 0.091, "reflectance_below_the_gap": 0.086, "electronic_polarisability_Å3_per_formula_unit": 10.1, "static_permittivity_tensor": [[9.13, 0, 1.07], [0, 8.26, 0], [1.07, 0, 7.74]], "electronic_permittivity_tensor": [[3.46, 0, 0.12], [0, 3.34, 0], [0.12, 0, 3.22]], "born_charges_e": [{"site": "Zn", "mean": 2.3, "tensor": [[2.51, -0.08, 0.02], [-0.42, 2.09, 0], [0.34, -0.23, 2.31]]}, {"site": "H", "mean": 0.4, "tensor": [[0.42, -0.12, 0.1], [-0.18, 0.42, -0.01], [-0.04, 0.03, 0.36]]}, {"site": "I", "mean": 3.42, "tensor": [[3.57, 0.03, 0.23], [0.2, 3.58, -0.1], [0.04, 0.05, 3.11]]}, {"site": "O1", "mean": -1.55, "tensor": [[-2.09, -0.27, -1.31], [0.07, -1.04, 0.15], [-0.64, -0.02, -1.53]]}, {"site": "O2", "mean": -1.59, "tensor": [[-2.07, -0.23, 1.14], [0.04, -1.27, -0.02], [0.69, 0.18, -1.44]]}, {"site": "O3", "mean": -1.44, "tensor": [[-1.14, -0.37, -0.16], [-0.49, -1.98, -0.32], [-0.38, -0.98, -1.2]]}, {"site": "O4", "mean": -1.54, "tensor": [[-1.19, -0.11, -0.02], [-0.09, -1.8, -0.2], [-0.01, -0.23, -1.61]]}], "infrared_active_frequencies_cm-1": [32, 54, 75, 82, 89, 107, 111, 122, 131, 148, 165, 175, 182, 214, 226, 248, 272, 302, 321, 351, 360, 371, 387, 423, 431, 496, 497, 715, 733, 748, 762, 769, 774, 801, 828, 916, 952, 3670, 3671], "permittivity_that_each_adds": [0.08, 0.37, 0.91, 0.21, 0.15, 0.64, 0.24, 0.0, 0.05, 0.08, 0.52, 0.07, 0.05, 0.05, 0.01, 0.17, 0.0, 0.16, 0.0, 0.17, 0.02, 0.05, 0.35, 0.0, 0.0, 0.02, 0.09, 0.2, 0.02, 0.06, 0.12, 0.0, 0.07, 0.07, 0.0, 0.03, 0.01, 0.0, 0.0], "other_optical_frequencies_cm-1": [], "highest_polar_longitudinal_frequency_cm-1": 3676}, "structure": {"cell": {"a": 5.522, "b": 11.221, "c": 6.261, "beta": 96.69}, "sites": [["Zn", "4a", 0, 0.0451, 0], ["H", "4a", 0.2035, 0.4356, 0.7538], ["I", "4a", 0.3845, 0.1808, 0.7186], ["O", "4a", 0.1517, 0.343, 0.406], ["O", "4a", 0.1518, 0.1927, 0.9026], ["O", "4a", 0.3267, 0.0278, 0.6291], ["O", "4a", 0.3799, 0.4301, 0.7813]], "relaxed_in": "r²SCAN+rVV10", "starting_structure": "a calculated one from the Materials Project"}, "ground_state": {"method": "r²SCAN+rVV10", "program": "dft", "energy_above_hull_meV_per_atom": 56, "magnetic_order": "none"}, "notes_on_the_results": {"notes": ["Light that passes straight through the layers has indices of 1.781 and 1.872, which differ by 0.091.", "For a field straight across the layers the static permittivity is 8.26. Of the 5.04 that the ions add to the mean permittivity, 0.91 comes from the vibration at 75 cm⁻¹ (kinetic energy 81% O and 17% Zn), 0.64 from that at 107 cm⁻¹ (46% O and 44% Zn) and 0.52 from that at 165 cm⁻¹ (52% O, 35% Zn and 10% I). The lowest vibration that adds 0.1 or more is at 54 cm⁻¹ (63% I, 25% O and 11% Zn), and adds 0.37. The polar vibrations' mean frequency, weighted by what each adds and taken over inverse squares, is 105 cm⁻¹. That leaves out those under 54 cm⁻¹, which together add only 0.08.", "The lowest optical vibration's kinetic energy is 75% O and 21% Zn, and the highest one's 94% H.", "The stiffness against its softest strain is too small, or too uncertain, to tell whether the structure is mechanically stable.", "The remaining notes are on the crystal's structure and ground state.", "Another structure of this formula, in space group Cc too but with its atoms arranged differently, lies 6 meV per atom below the crystal."], "on_the_method": {"known_error": "In our tests against measurements, in r²SCAN, electronic permittivities of main-group and closed-shell compounds were typically 4% too high (65 crystals), and static ones under 20 were 4% off (85, mostly measured at room temperature), but no tested crystal was molecular or hydrogen-bonded."}}, "run_times": {"this_property": ["r²SCAN+rVV10 finite-difference Γ-point phonons with their ground state (14 atoms, 48 k-points): 93 s on 16 vCPUs (AMD EPYC).", "r²SCAN DFPT permittivity and Born charges with their ground state (14 atoms, 48 k-points, further k-points of its own for the field's response): 12 s on 16 vCPUs (AMD EPYC).", "Together these used 28 vCPU-minutes."]}}